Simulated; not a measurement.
{"formula": "BaLaAlSe4", "space_group": "P2_1/m", "property": "refractive index and optical absorption", "method": {"name": "r²SCAN+rVV10 by independent particles, moved to HSE06's gap, without excitons, local fields, phonons or spin–orbit coupling", "program": "dft", "known_error": "In our tests on 54 crystals with direct gaps over 1.2 eV, it missed the refractive index measured below the gap by 3% on average, while Abbe numbers were about a quarter too high, and absorption near the edge was often only half the measured."}, "notes": ["r²SCAN+rVV10 misplaces the f levels of La, so the transitions from or to them are unreliable.", "The onsets share the error of HSE06's gap. In our tests on 150 semiconductors to which it gave 1 to 4 eV, HSE06 missed the measured gap by 0.3 eV on average, and was up to about 1 eV too narrow in ionic ones.", "Coordinates of k are in the reciprocal axes of the conventional cell.", "The remaining notes are on the crystal's structure and ground state.", "The gap in r²SCAN+rVV10 is typically 20 to 30% too narrow, by our tests."], "structure": {"cell": {"a": 6.908, "b": 6.964, "c": 8.811, "beta": 107.99}, "sites": [["Ba", "2e", 0.241, 0.25, 0.4353], ["La", "2e", 0.2715, 0.25, 0.9454], ["Al", "2e", 0.7236, 0.25, 0.8129], ["Se", "2e", 0.9174, 0.25, 0.6347], ["Se", "2e", 0.9217, 0.25, 0.0836], ["Se", "4f", 0.4904, 0.5088, 0.764]], "relaxed_in": "r²SCAN+rVV10", "starting_structure": "a calculated one from the Alexandria database"}, "values": {"refractive_index_at_long_wavelengths": 2.43, "electronic_permittivity": 5.9, "refractive_index_at_589_nm": 2.58, "refractive_index_at_589_nm_by_polarisation": {"at 54° from c": 2.56, "along b": 2.58, "at 36° from a": 2.61}, "birefringence_at_long_wavelengths": 0.049, "birefringence_at_589_nm": 0.046, "abbe_number": null, "onset_of_direct_absorption_at_1_per_μm_eV": 3.07, "onset_above_band_gap_eV": 1.03, "onset_of_direct_absorption_at_10_per_μm_eV": 3.58, "direct_absorption_at_589_nm_per_μm": 0, "efficiency_of_an_ideal_solar_cell_0.5_μm_thick_by_direct_absorption_percent": 4.1}, "ground_state": {"method": "r²SCAN+rVV10", "program": "dft", "energy_above_hull_meV_per_atom": 8, "magnetic_order": "none"}, "notes_on_the_results": {"notes": ["Every transition is moved up by 0.40 eV, which makes the least direct gap 2.33 eV, as in HSE06. The band gap in HSE06 is 2.04 eV, and without phonons nothing is absorbed between the two.", "The transition across r²SCAN+rVV10's least direct gap, at a point near k = (0.42, 0, −0.01), is weak: its Kane energy 2|p|²/m is 0.08 eV, as a mean over polarisations. The first transition at that point whose mean Kane energy is 1 eV or more lies 1.08 eV higher.", "Direct absorption that is under 1 per μm, but can still matter in a thick piece, begins at the least direct gap of 2.33 eV.", "Some polarisation reaches 1 per μm at 2.88 eV, and at 3.24 eV all of them do, a spread of 0.36 eV. The first polarisation lies along b and the last perpendicular to the bc plane, 90° apart.", "Up to 9 eV, the mean ε₂, smoothed, has a peak of 9.7 at 6.2 eV.", "The mean index rises by 0.1353 from 656 to 486 nm, for an Abbe number of 11.7, which doesn't count, since the crystal absorbs at or near those wavelengths.", "Sunlight (AM1.5G) offers 13.7 mA/cm² above the band gap of 2.04 eV, of which a film 500 nm thick on a mirror, with no reflection at its front, absorbs 2.6 by direct transitions. With only the radiative loss of a perfect absorber with that gap, a film's efficiency would be 4.1%."]}, "run_times": {"this_property": ["HSE06 single point with band energies (14 atoms, 24 k-points, bands at 3 k-points): 35 s on 16 vCPUs (AMD EPYC).", "r²SCAN+rVV10 single point with independent-particle optics, 2 runs (14 atoms, 48 k-points): 49 s (1 k-point for the optics, 61 empty bands) and 19 min (106 empty bands) on 4 vCPUs (AMD EPYC).", "Together these used 87 vCPU-minutes."]}}